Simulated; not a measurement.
{"material": "amorphous Si₆₈B₂₇Zr₅ oxynitride with 59% N", "nominal_atomic_percent": {"B": 11.06, "N": 34.82, "O": 24.2, "Si": 27.87, "Zr": 2.05}, "how_its_cells_were_made": "The learned potential PET-MAD-S 1.6 cooled 6 melts of about 101 atoms (starting temperature 3800 to 4400 K) at 100 to 120 K/ps, with its pressure corrected to DFT's, to 45% of their starting temperature, and then to 300 K in a few ps. VASP, in r²SCAN+rVV10 without spin, then relaxed each glass's atoms and volume at 0 K. Springs kept the hot anions from pairing. So fast a quench leaves more disorder than a real glass has, and the composition may really crystallise or unmix.", "caution": "Some of these results are doubtful; see the notes after them.", "cells": 6, "density": {"method": "The volume that VASP's r²SCAN+rVV10 gave after the learned potential's quench.", "known_error": "It was 4% from the measured density (root mean square) in 45 oxide glasses and dense films.", "g_per_cm3": 2.82}, "thermal_conductivity": {"method": "Calculated by the harmonic theory of Allen and Feldman, in r²SCAN+rVV10 without spin, by our plane-wave PAW DFT code. That relaxed each cell's atoms again at its volume, to 0.003 eV/Å, and found its force constants by perturbation theory, at 500 eV and Γ. They were interpolated to 4×4×4 wavevectors, with the long-ranged forces of the Born charges. A mode's diffusivity sums its couplings to the others by the heat flux, and we gave that sum's delta function a Gaussian's standard deviation of 1.8 to 1.9 meV, which is four spacings of the lower half of the modes. The modes have Bose–Einstein statistics, and the structure is frozen at every temperature. Anharmonicity, the long free paths of sound waves, any electrons' heat and a film's interfaces are left out.", "known_error": "It usually reads low, and it failed its check on films. For about 55 bulk oxide glasses at room temperature, it gave a median 0.8 of the measured value, and 0.65 to 1.1 for eight in ten. About a quarter of those were measured as diffusivities, which we multiplied by our own heat capacities. For 19 oxide and nitride films the median was 0.8 too, but that range was 0.5 to 1.6, and it predicted the changes between one laboratory's films no better than assuming none. In–Zn and In–Ga–Zn oxides read 0.45 to 0.75, and no oxide of Hf or Zr could be checked. Other temperatures are nearly unchecked, and the cold values can be much lower still, as Si₃N₄'s was at 100 K.", "numerical_tests": "In tests on three to fourteen oxide cells each, other k-points, a higher cutoff or HSE06 moved the value at 300 K by under 2%. Twice the atoms moved Al₂O₃'s by 2%, and SiO₂'s by −1 ± 8%. VASP's force constants, with our own sum, agreed within 3% in two cells.", "cautions": ["Some of these results are doubtful; see the notes after them."], "at_300_k_w_per_m_k": 1.03, "its_standard_error_over_the_cells": 0.03, "by_cell_at_300_k_w_per_m_k": {"1": 1.14, "2": 1.11, "3": 1.01, "4": 0.928, "5": 0.965, "6": 1.05}, "thermal_diffusivity_at_300_k_mm2_per_s": 0.526, "by_temperature_w_per_m_k": {"100 K": 0.403, "150 K": 0.626, "200 K": 0.799, "250 K": 0.932, "300 K": 1.03, "400 K": 1.18, "500 K": 1.27, "600 K": 1.33}, "notes_on_the_results": {"cautions": ["In cell 4, halving or doubling the Gaussian changes the value at 100 K by 10%."]}}, "minimum_thermal_conductivity": {"method": "Cahill and Pohl's formula, for comparison, with the speeds of sound from Voigt's averages of VASP's r²SCAN+rVV10 elastic constants. For those a learned potential proposed how the ions follow a strain.", "known_error": "For about 75 oxides and nitrides, the value at 300 K was a median 1.0 times the measured one, and 0.7 to 1.6 for eight in ten. Such cells' Young's moduli average about a fifth under the measured ones, so the speeds are probably a tenth low.", "longitudinal_and_transverse_speeds_km_per_s": [8.17, 4.68], "at_300_k_w_per_m_k": 1.4, "at_high_temperature_w_per_m_k": 1.9}, "thermodynamics": {"method": "Our harmonic sums over the same r²SCAN+rVV10 modes of our DFT code, at constant volume.", "known_error": "They weren't checked against measurements. They leave out anharmonicity, expansion, the glass transition and the configurational entropy.", "heat_capacity_j_per_g_k": {"100 K": 0.194, "150 K": 0.341, "200 K": 0.475, "250 K": 0.594, "300 K": 0.696, "400 K": 0.854, "500 K": 0.962, "600 K": 1.04}, "vibrational_entropy_at_300_k_j_per_k_and_mole_of_atoms": 11.0, "zero_point_energy_mev_per_atom": 114.0}, "vibrations": {"method": "Our sums over the same harmonic r²SCAN+rVV10 modes and Allen–Feldman diffusivities of our DFT code, with the cells pooled. A participation ratio is 1 where all atoms share a mode's energy equally.", "known_error": "They weren't checked against measurements. In four cells of various glasses, VASP's wavenumbers agreed within about 5 cm⁻¹ (root mean square). So small a cell describes the lowest band poorly, and overstates a localised mode's participation ratio.", "columns": ["per cent of the modes", "their mean diffusivity in mm²/s", "per cent of the conductivity at 300 K", "their mean participation ratio at Γ", "per cent of the infrared intensity at Γ, by the Born charges of every cell"], "by_wavenumber_per_cm": {"0 to 100": [2.1, 1.287, 9.3, 0.23, 0.1], "100 to 200": [9.0, 0.736, 22.0, 0.36, 0.6], "200 to 300": [11.2, 0.619, 21.3, 0.44, 1.2], "300 to 400": [11.8, 0.556, 18.2, 0.46, 3.1], "400 to 500": [10.9, 0.452, 11.9, 0.45, 5.7], "500 to 600": [7.9, 0.381, 6.1, 0.4, 4.5], "600 to 700": [8.4, 0.317, 4.4, 0.32, 5.5], "700 to 800": [7.8, 0.251, 2.6, 0.31, 8.3], "800 to 900": [7.3, 0.208, 1.5, 0.24, 15.1], "900 to 1000": [7.1, 0.211, 1.2, 0.21, 16.7], "1000 to 1100": [6.5, 0.227, 0.9, 0.18, 14.9], "1100 to 1200": [4.3, 0.234, 0.4, 0.14, 8.6], "1200 to 1300": [2.8, 0.187, 0.2, 0.1, 5.8], "1300 to 1400": [1.7, 0.169, 0.1, 0.07, 5.6], "1400 to 1500": [0.9, 0.12, 0.0, 0.04, 2.9], "1500 to 1600": [0.2, 0.046, 0.0, 0.03, 0.3], "1800 to 1900": [0.2, 0.018, 0.0, 0.02, 0.8], "1900 to 2000": [0.1, 0.015, 0.0, 0.02, 0.4]}}, "dielectric_response": {"method": "Perturbation theory in r²SCAN+rVV10 by our DFT code, on a shifted 2×2×2 mesh, with the ions' part from the harmonic modes at Γ. One soft mode can dominate that part in a cell, so these are medians over every cell.", "known_error": "These weren't themselves checked against measurements. In 356 oxide cells both constants were a median 2% above those of a method in VASP, whose static constant erred by about 25% against measured oxides. That one was 1.6 to 1.8 times too high for five of nine films with much La or Zr, and only 0.4 to 0.6 of the four highest measured constants, those of Nb₂O₅, SrTa₂O₆, LaLuO₃ and a bismuth borate.", "electronic_dielectric_constant": 3.42, "static_dielectric_constant": 7.02, "mean_born_charges_e": {"B": 2.12, "N": -2.24, "O": -1.92, "Si": 3.31, "Zr": 4.49}}, "notes_on_the_results": {"caution": ["In these cells, as last relaxed in r²SCAN+rVV10 by our DFT code, boron has only two neighbours within 2 Å at 5 of 67 sites. The learned potential's fast quench often leaves such atoms, which a real glass needn't have. In r²SCAN+rVV10, cells with them typically have a harmonic mode at 1,800 to 2,100 cm⁻¹, which cells without them lack."]}, "run_times": ["r²SCAN+rVV10 relaxation, perturbation theory with a field and Allen–Feldman sums in our DFT code, 6 runs (100 to 105 atoms): 332 to 478 s each on 16 vCPUs (AMD EPYC)."]}